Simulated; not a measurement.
{"material": "amorphous SiO₂/largely crystalline HfO₂ with an oxide layer of 50% B and 50% La", "family": "dipole layers between amorphous silica and largely crystalline hafnia", "design": {"dopant": "B", "codopant": "La", "share": 50}, "added_cations_1e14_per_cm2": {"B": 3.63, "La": 3.63}, "method": "Learned potentials made this structure. NEP89 quenched the two films, and PET-MAD relaxed them, and then, with every mass set to 25 u, melted the middle of the stack at 5000 K, held it at 3200 K for 4.5 ps, cooled it to 1400 K in 9 ps and then to 100 K, and relaxed it. r²SCAN at 500 eV (PAW, Γ point, dipole correction) then relaxed it for up to 12 steps, towards 0.12 eV/Å. Atoms tagged 0 stayed where the potentials put them, and those tagged 2 moved as one body. The undoped stacks' and crystalline oxides' values were calculated beforehand in the DFT code, with the same PAW files. A threshold shift is the vacuum step of a blank, which is the same stack with a layer of HfO₂, less this stack's.", "check_against_measurements": "This method missed its check: for six elements, differences between mean shifts were 0.32 V off, where 0.25 was allowed and predicting no change gives 0.44. That supports a large change's direction, and not its size. The other quantities are unchecked.", "limits": "There is no silicon channel, gate metal or fixed charge, and the layer was put at the interface by hand. The potentials have no explicit long-range electrostatics. PET-MAD's energies favour large dipoles more than r²SCAN's do, so it probably exaggerates differences between layers. The slab's free faces can set its gap. The melt's height is fixed by an assumed volume for each oxide, which the added thickness mostly repeats.", "note": "This is one small glass. Its step scatters from glass to glass by 0.6 to 1.2 V, depending on the layer, so only the mean of many is a prediction. A state's shares are as the DFT code divides it among the atoms, and another division would give other shares.", "zero_of_the_shifts": "The blank only adds HfO₂ to HfO₂, which should shift nothing, yet its vacuum step lies 0.26 ± 0.05 V from that of the stack with no layer, for an unknown cause. So the zero of these shifts is unsure by about that much, and those from the blank were mostly more negative than the measured ones.", "threshold_shift_of_all_cells_V": {"mean": -0.439, "standard_error": 0.071, "cells": 127, "mean_from_the_stack_with_no_layer": -0.179}, "r2SCAN": {"vacuum_step_hafnia_less_silica_eV": -1.925, "slab_gap_eV": 4.034, "highest_filled_state_shares": {"O": 0.95, "Si": 0.03, "Hf": 0.0, "La": 0.02, "B": 0.0}, "lowest_empty_state_shares": {"O": 0.4, "Si": 0.0, "Hf": 0.58, "La": 0.01, "B": 0.0}, "threshold_shift_V": 0.587, "largest_force_left_eV_per_angstrom": 0.116, "dopants": {"B": {"effective_coordination_number": 2.95, "oxygen_bond_angstrom": 1.371, "share_of_its_oxygens_on_Si": 0.09, "share_of_its_oxygens_on_Hf": 0.64}, "La": {"effective_coordination_number": 5.23, "oxygen_bond_angstrom": 2.424, "share_of_its_oxygens_on_Si": 0.29, "share_of_its_oxygens_on_Hf": 0.59}}, "Si_O_Si_bridges": 42, "oxygens_on_one_Si": 12, "O_O_bonds": 0}, "structure_from_the_learned_potentials": {"cell_angstrom": [10.5, 10.5, 29.0], "elements": "O Si O O O O Si O O O Si O O O Si O O Si O Si O Si O O O Si O Si Si O Si Si O O O O Si O O O O O Si O O O O O Si Si Si Si O O O O O O O O Si O O Si Si Si O O Si O Si O Hf O O O Hf Hf Hf O O O Hf Hf O O O Hf Hf O O Hf O O O O Hf O O Hf Hf Hf O O O O O O Hf O Hf O O O O O Hf O Hf Hf O Hf O Hf O O O O O O Hf O Hf O O O O O Hf Hf O O O O O La O La O O O B O O O La B La O O B O B O", "tags": "10101111011001011011101010001011110111000010000100101010010000010110110022222221112212211212111112211222112221112121212121212121221122121211121111111111111111111111", "positions_angstrom": [[8.784, 2.448, 13.355], [9.276, 6.598, 8.737], [1.4, 10.246, 10.242], [2.996, 5.014, 5.02], [5.08, 5.836, 12.45], [10.194, 8.49, 11.313], [9.136, 5.35, 11.578], [2.031, 9.453, 12.63], [1.563, 6.036, 6.751], [8.798, 6.245, 10.253], [3.801, 1.178, 16.294], [9.256, 2.443, 7.304], [2.486, 1.594, 8.744], [5.273, 4.059, 17.775], [8.118, 1.306, 7.193], [10.115, 0.084, 12.334], [0.63, 2.024, 16.586], [5.619, 5.34, 8.291], [4.245, 3.556, 11.169], [2.807, 0.344, 9.718], [4.448, 8.156, 13.934], [3.418, 9.474, 7.274], [3.674, 2.066, 13.188], [8.483, 7.932, 8.218], [6.168, 2.889, 13.352], [4.455, 5.193, 5.723], [5.246, 6.572, 5.36], [1.819, 4.564, 6.087], [7.546, 2.973, 12.495], [4.248, 5.209, 7.38], [5.178, 1.707, 13.852], [0.403, 3.08, 10.167], [7.82, 4.493, 11.958], [10.373, 4.334, 11.085], [0.328, 7.123, 8.683], [3.953, 7.772, 17.372], [0.826, 9.646, 11.618], [1.719, 2.663, 11.159], [0.644, 3.569, 8.591], [4.739, 2.2, 7.437], [10.146, 8.079, 6.309], [4.772, 8.794, 6.698], [8.928, 9.499, 11.704], [6.522, 4.073, 7.772], [7.016, 1.912, 6.159], [3.622, 9.763, 8.876], [6.17, 6.789, 7.818], [7.286, 2.084, 11.141], [5.922, 2.996, 6.681], [5.887, 7.631, 6.445], [8.159, 1.318, 10.041], [8.675, 8.676, 6.793], [2.883, 2.533, 16.299], [8.685, 10.321, 6.842], [9.685, 1.989, 10.05], [0.257, 4.085, 5.984], [2.465, 3.141, 6.608], [8.323, 10.246, 10.415], [2.119, 8.528, 7.127], [7.323, 1.287, 8.608], [10.026, 3.853, 7.438], [3.101, 0.407, 6.541], [5.366, 3.873, 5.421], [4.31, 5.198, 11.156], [0.922, 7.451, 7.19], [5.103, 6.624, 13.864], [2.795, 5.693, 11.28], [9.201, 5.213, 7.838], [3.323, 2.323, 11.607], [5.244, 5.465, 9.845], [3.167, 1.871, 7.289], [7.318, 8.254, 5.955], [9.632, 2.359, 22.451], [8.277, 9.363, 23.911], [3.027, 5.859, 23.921], [8.277, 5.858, 23.912], [9.645, 5.858, 22.444], [6.976, 4.106, 23.55], [9.645, 9.36, 22.442], [9.442, 6.004, 20.349], [9.128, 9.264, 20.37], [8.979, 3.056, 17.927], [1.73, 7.608, 23.551], [6.982, 7.609, 23.542], [4.194, 5.341, 20.184], [8.219, 0.623, 21.961], [5.827, 2.361, 23.979], [0.41, 2.085, 18.588], [7.996, 7.412, 19.77], [2.969, 4.101, 21.97], [9.812, 6.026, 12.887], [1.722, 0.611, 23.558], [3.16, 10.428, 15.51], [4.201, 9.634, 20.086], [6.813, 10.439, 18.72], [8.197, 1.445, 16.306], [4.311, 5.934, 16.89], [0.575, 2.359, 23.98], [5.498, 4.107, 22.166], [8.013, 9.965, 17.08], [5.662, 3.986, 19.77], [4.393, 5.859, 22.448], [0.249, 4.106, 22.168], [5.837, 5.864, 23.971], [0.616, 9.348, 15.156], [9.678, 2.194, 20.362], [2.981, 7.611, 21.966], [5.497, 0.613, 22.166], [4.381, 2.36, 22.457], [4.123, 0.643, 17.834], [3.293, 0.899, 19.737], [4.533, 2.383, 20.396], [5.838, 9.358, 23.972], [0.333, 4.118, 19.197], [5.508, 7.611, 22.154], [7.21, 2.629, 19.879], [6.976, 0.612, 23.55], [9.469, 0.403, 18.367], [4.392, 9.361, 22.45], [2.252, 4.626, 19.87], [3.018, 2.362, 23.939], [5.125, 9.132, 18.293], [8.22, 4.1, 21.962], [8.848, 4.109, 19.776], [0.586, 5.863, 23.975], [2.308, 2.712, 19.227], [3.026, 9.362, 23.922], [6.164, 9.355, 16.42], [0.249, 0.613, 22.167], [2.968, 0.623, 21.972], [2.469, 8.854, 14.438], [7.205, 5.314, 19.494], [1.724, 4.106, 23.557], [8.269, 2.361, 23.93], [7.264, 3.623, 16.463], [0.26, 7.61, 22.158], [8.769, 8.198, 17.982], [8.232, 7.611, 21.957], [8.16, 0.771, 19.907], [6.531, 9.082, 14.305], [1.456, 0.331, 19.18], [0.585, 9.356, 23.974], [6.187, 7.834, 19.285], [8.433, 9.437, 15.191], [3.712, 0.922, 10.909], [0.486, 8.742, 18.913], [4.205, 5.753, 14.94], [9.989, 1.078, 14.582], [0.839, 6.999, 17.162], [1.213, 3.243, 14.666], [7.854, 8.966, 12.714], [8.141, 2.674, 16.907], [2.519, 5.249, 17.751], [1.612, 7.016, 14.324], [5.727, 0.235, 13.507], [1.529, 5.079, 13.055], [6.394, 4.502, 16.995], [9.94, 7.438, 15.063], [5.093, 1.734, 15.484], [1.568, 6.563, 19.385], [1.605, 2.683, 15.819], [6.614, 7.047, 14.262], [1.592, 6.293, 18.017], [6.331, 5.816, 16.745]]}, "structure_after_r2SCAN": {"cell_angstrom": [10.5, 10.5, 29.0], "elements": "O Si O O O O Si O O O Si O O O Si O O Si O Si O Si O O O Si O Si Si O Si Si O O O O Si O O O O O Si O O O O O Si Si Si Si O O O O O O O O Si O O Si Si Si O O Si O Si O Hf O O O Hf Hf Hf O O O Hf Hf O O O Hf Hf O O Hf O O O O Hf O O Hf Hf Hf O O O O O O Hf O Hf O O O O O Hf O Hf Hf O Hf O Hf O O O O O O Hf O Hf O O O O O Hf Hf O O O O O La O La O O O B O O O La B La O O B O B O", "tags": "10101111011001011011101010001011110111000010000100101010010000010110110022222221112212211212111112211222112221112121212121212121221122121211121111111111111111111111", "positions_angstrom": [[8.627, 2.465, 13.249], [9.276, 6.598, 8.737], [1.303, 10.223, 10.123], [2.996, 5.014, 5.02], [5.012, 5.789, 12.354], [10.068, 8.451, 11.15], [9.014, 5.335, 11.524], [1.928, 9.257, 12.456], [1.563, 6.036, 6.751], [8.712, 6.247, 10.214], [3.486, 1.222, 16.118], [9.256, 2.443, 7.304], [2.486, 1.594, 8.744], [4.779, 4.114, 17.616], [8.118, 1.306, 7.193], [10.045, 0.022, 12.226], [0.317, 2.07, 16.452], [5.619, 5.34, 8.291], [4.16, 3.504, 11.056], [2.746, 0.314, 9.692], [4.274, 8.14, 13.773], [3.418, 9.474, 7.274], [3.52, 2.134, 13.144], [8.483, 7.932, 8.218], [6.019, 2.922, 13.304], [4.455, 5.193, 5.723], [5.246, 6.572, 5.36], [1.819, 4.564, 6.087], [7.381, 3.007, 12.423], [4.248, 5.209, 7.38], [5.015, 1.745, 13.784], [0.318, 3.081, 10.148], [7.675, 4.523, 11.899], [10.253, 4.328, 11.05], [0.328, 7.123, 8.683], [3.509, 7.843, 17.056], [0.726, 9.575, 11.477], [1.613, 2.668, 11.134], [0.644, 3.569, 8.591], [4.739, 2.2, 7.437], [10.146, 8.079, 6.309], [4.772, 8.794, 6.698], [8.833, 9.45, 11.632], [6.522, 4.073, 7.772], [7.016, 1.912, 6.159], [3.622, 9.763, 8.876], [6.17, 6.789, 7.818], [7.15, 2.114, 11.078], [5.922, 2.996, 6.681], [5.887, 7.631, 6.445], [8.087, 1.326, 10.05], [8.675, 8.676, 6.793], [2.585, 2.579, 16.121], [8.685, 10.321, 6.842], [9.613, 1.979, 10.053], [0.257, 4.085, 5.984], [2.465, 3.141, 6.608], [8.17, 10.252, 10.42], [2.119, 8.528, 7.127], [7.323, 1.287, 8.608], [10.026, 3.853, 7.438], [3.101, 0.407, 6.541], [5.366, 3.873, 5.421], [4.225, 5.146, 11.079], [0.922, 7.451, 7.19], [4.932, 6.606, 13.736], [2.713, 5.639, 11.22], [9.201, 5.213, 7.838], [3.204, 2.321, 11.552], [5.207, 5.449, 9.824], [3.167, 1.871, 7.289], [7.318, 8.254, 5.955], [9.076, 2.454, 22.264], [7.721, 9.458, 23.725], [2.47, 5.954, 23.734], [7.721, 5.954, 23.726], [9.089, 5.953, 22.257], [6.419, 4.202, 23.363], [9.089, 9.455, 22.256], [8.93, 6.103, 20.161], [8.6, 9.361, 20.207], [8.544, 3.141, 17.724], [1.174, 7.704, 23.364], [6.426, 7.705, 23.356], [3.689, 5.42, 20.0], [7.662, 0.718, 21.774], [5.271, 2.456, 23.792], [-0.065, 2.156, 18.415], [7.476, 7.496, 19.586], [2.413, 4.196, 21.783], [9.674, 6.031, 12.826], [1.166, 0.706, 23.371], [2.861, 10.476, 15.325], [3.687, 9.684, 19.885], [6.325, 10.496, 18.56], [7.784, 1.511, 16.122], [3.829, 5.97, 16.663], [0.018, 2.454, 23.794], [4.942, 4.202, 21.979], [7.573, 10.046, 16.937], [5.166, 4.069, 19.596], [3.836, 5.954, 22.262], [-0.307, 4.202, 21.981], [5.281, 5.959, 23.784], [0.375, 9.371, 14.835], [9.167, 2.294, 20.186], [2.425, 7.706, 21.78], [4.94, 0.708, 21.98], [3.824, 2.456, 22.271], [3.707, 0.688, 17.674], [2.821, 0.959, 19.534], [4.015, 2.472, 20.218], [5.282, 9.453, 23.786], [-0.148, 4.198, 19.034], [4.951, 7.706, 21.968], [6.717, 2.715, 19.66], [6.419, 0.707, 23.363], [9.002, 0.492, 18.216], [3.836, 9.456, 22.264], [1.761, 4.681, 19.668], [2.462, 2.457, 23.752], [4.656, 9.183, 18.082], [7.663, 4.195, 21.775], [8.357, 4.198, 19.567], [0.029, 5.958, 23.788], [1.839, 2.782, 18.996], [2.47, 9.457, 23.736], [5.78, 9.379, 16.229], [-0.308, 0.709, 21.98], [2.411, 0.718, 21.785], [2.261, 8.808, 14.327], [6.701, 5.392, 19.306], [1.168, 4.201, 23.37], [7.713, 2.456, 23.743], [6.781, 3.677, 16.317], [-0.297, 7.705, 21.971], [8.288, 8.281, 17.862], [7.676, 7.706, 21.77], [7.662, 0.858, 19.724], [6.301, 9.081, 14.162], [0.974, 0.395, 19.03], [0.028, 9.452, 23.787], [5.655, 7.875, 19.101], [8.153, 9.484, 15.128], [3.566, 0.874, 10.949], [-0.009, 8.788, 18.82], [3.919, 5.731, 14.711], [9.721, 1.033, 14.478], [0.345, 7.118, 17.02], [0.916, 3.201, 14.488], [7.812, 8.892, 12.694], [7.69, 2.737, 16.716], [2.019, 5.332, 17.521], [1.418, 6.984, 14.328], [5.577, 0.281, 13.408], [1.426, 5.069, 13.001], [5.909, 4.555, 16.843], [9.638, 7.477, 14.824], [4.845, 1.739, 15.408], [1.12, 6.628, 19.203], [1.299, 2.693, 15.662], [6.426, 7.04, 14.194], [1.12, 6.382, 17.831], [5.841, 5.877, 16.618]]}, "run_times": ["melt and quench of 2 cells with the learned potential PET-MAD, 64 runs (164 atoms): 2,577 to 6,967 s each on 4 vCPUs (AMD EPYC, Intel Xeon).", "r²SCAN relaxation, 128 runs (164 atoms): 108 to 1,309 s each on 16 vCPUs (AMD EPYC, Intel Xeon).", "HSE06 single point, 4 runs (164 atoms): 462 to 639 s each on 16 vCPUs (AMD EPYC)."]}